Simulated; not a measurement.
{"formula": "DyCoGa", "space_group": "Pnma", "property": "magnetic ground state among collinear orders", "method": {"name": "r²SCAN", "program": "our DFT code", "known_error": "On metals of V to Ni other than oxides and halides in our tests, it told rightly whether a magnet has a net moment or is an antiferromagnet in 82 of 96, made strong magnets' net moments 14% too large on average, and gave moments to 13 of 22 that have no magnetic order. Its competing phases and elements may have used one too. Put on one zero, their energies agreed within 0.13 meV per atom in nine of ten, but about one magnetic run in fifty ended in another state."}, "notes": ["The moments are spins alone, and a site's is that within a sphere whose radius is about 0.4 of its atom's shortest bond.", "Dy is calculated as trivalent, with its 4f electrons held in the core, so their moment and levels are left out. Its PAW file is pslibrary's, regenerated with an added f projector that was set by agreement with VASP.", "r²SCAN puts the magnetic metals Cr, Fe and Co too low in energy beside many of their compounds, so one that has been made can seem unstable, most of all where that element is among its competing phases.", "r²SCAN can give a metal moments that are too large, or that the real one lacks, and can choose the wrong order."], "caution": "Some of these results are doubtful; see the notes after them.", "structure": {"cell": {"a": 7.194, "b": 4.414, "c": 6.764}, "sites": [["Dy", "4c", 0.023, 0.25, 0.194], ["Co", "4c", 0.3472, 0.25, 0.9305], ["Ga", "4c", 0.1935, 0.25, 0.6064]], "relaxed_in": "r²SCAN", "starting_structure": "a calculated one from the Materials Project"}, "values": {"magnetic_order_without_4f_moments": "antiferromagnetic", "kind_of_order_is_decided_in_this_method": true, "net_moment_without_4f_moments_μB_per_formula_unit": 0.0, "site_moments_without_4f_moments_μB": {"Co": [1.42, -1.42]}, "list_of_orders": [{"order": "the ground state's order (spins opposed in none of the Co–Co pairs at 3.25 Å, all at 4.27 Å and all at 4.35 Å)", "energy_meV_per_magnetic_atom": -97}, {"order": "spins opposed in half of the Co–Co pairs at 3.25 Å, half at 4.27 Å and all at 4.35 Å", "energy_meV_per_magnetic_atom": -76}, {"order": "spins opposed in half of the Co–Co pairs at 3.25 Å, half at 4.27 Å and none at 4.35 Å", "energy_meV_per_magnetic_atom": -63}, {"order": "spins opposed in all of the Co–Co pairs at 3.25 Å, all at 4.27 Å and none at 4.35 Å", "energy_meV_per_magnetic_atom": -24}, {"order": "parallel spins", "energy_meV_per_magnetic_atom": 0}]}, "ground_state": {"method": "r²SCAN", "program": "our DFT code", "energy_above_hull_meV_per_atom": 25}, "notes_on_the_results": {"notes": ["By their coarse meshes of k-points, the list's energies can be several meV off.", "Learned potentials relaxed some other structures of this formula and put them higher, and DFT didn't calculate them, so one may still be lower.", "Spins are parallel out to 3.25 Å, and opposed in all of the Co–Co pairs at 4.27 Å and in all at 4.35 Å. The spins form (100) layers 1.4 to 2.2 Å apart, two up and two down.", "This is the lowest state found from 21 collinear starts. The list's distances and energies, per Co, are from rougher runs with fewer k-points, on one structure close to the final one. With the two compared states relaxed and with the full k-points, this state lies 93 meV per Co below parallel spins. The list leaves out further states, from −16.1 up.", "Parallel spins gain 7.3 meV per Co over the state without moments, to which they first led, when they are relaxed from the opposed order's symmetrised structure and larger moments. That shifts atoms by up to 0.05 Å, and the gain includes any tilts or other moves that come with it. The comparison of the orders is with that state."]}}